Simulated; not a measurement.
{"formula": "La2SiO5", "space_group": "C2/c", "property": "Bader charges", "method": {"name": "r²SCAN, with Bader's analysis of the density", "program": "our DFT code", "known_error": "In our tests on over 100 crystals, our DFT code's and VASP's mean charges of an element differed by 0.01 e in the median, and by about 0.3 e at most, in perchlorates, where our DFT code's match a calculation with all the electrons."}, "notes": ["Sites are numbered by element in the order of the structure's list, and are given only where an element's atoms differ by 0.05 e or more.", "A Bader charge is not an oxidation state: in a salt it's usually smaller, and in an alloy it also counts how the atoms share the space.", "Our own script averages the atoms' charges, and gives any maximum of the density on a bond between two like atoms of a non-metal or metalloid to those atoms.", "The remaining notes are on the crystal's structure and ground state.", "The gap in r²SCAN is typically 20 to 30% too narrow, by our tests."], "caution": "The crystal's structure or ground state is in some doubt; see the notes after the results.", "values": {"mean_charges_e": {"La": 2.2, "Si": 3.3, "O": -1.54}, "charges_of_unlike_sites_e": {"O1": -1.37, "O2": -1.59, "O3": -1.58, "O4": -1.57, "O5": -1.6, "O6": -1.35, "O7": -1.59, "O8": -1.58}, "mean_basin_volumes_Å3": {"La": 20.2, "Si": 2.9, "O": 17.3}}, "structure": {"cell": {"a": 11.433, "b": 11.853, "c": 11.655, "beta": 98.8}, "sites": [["La", "8f", 0.0253, 0.1383, 0.4294], ["La", "8f", 0.1411, 0.3571, 0.9302], ["La", "8f", 0.1915, 0.3327, 0.2575], ["Si", "4e", 0, 0.8725, 0.25], ["Si", "8f", 0.1683, 0.4023, 0.5595], ["O", "4e", 0, 0.248, 0.25], ["O", "8f", 0.0217, 0.0514, 0.637], ["O", "8f", 0.0595, 0.3123, 0.5389], ["O", "8f", 0.1155, 0.2077, 0.7898], ["O", "8f", 0.1293, 0.4818, 0.1197], ["O", "8f", 0.1659, 0.22, 0.0767], ["O", "8f", 0.2047, 0.4439, 0.4344], ["O", "8f", 0.2159, 0.1567, 0.3661]], "relaxed_in": "r²SCAN", "starting_structure": "a calculated one from the Materials Project"}, "ground_state": {"method": "r²SCAN", "program": "our DFT code", "energy_above_hull_meV_per_atom": 76, "magnetic_order": "none"}, "notes_on_the_results": {"notes": ["The remaining notes are on the crystal's structure and ground state.", "The crystal lies 76 meV per atom above another structure of this formula, one from the Materials Project in space group P2_1/c."]}, "run_times": {"this_property": ["Our DFT code, r²SCAN single point with Bader charges (48 atoms, 72 k-points): 46 s on 16 vCPUs (AMD EPYC)."]}}